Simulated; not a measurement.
{"formula": "MnCrI4", "space_group": "C2/m", "property": "band gap", "method": {"name": "HSE06, without phonons or spin–orbit coupling", "program": "dft", "known_error": "In our tests on 44 magnetic insulators of 3d metals, HSE06 missed the measured gap, mostly an edge of absorption, by 0.7 eV on average, and was usually too wide."}, "notes": ["The least direct gap is taken within one spin.", "Spin–orbit coupling, which is left out, may narrow this gap.", "In our tests on 207 iodides, it took 0.2 eV off the gap in the median, and up to 0.5.", "HSE06 can hold up moments and open a false gap in a compound that is really a metal, as many with one d electron or a mixed valence are.", "HSE06 with spin–orbit coupling isn't set up here for magnets.", "Coordinates of k are in the reciprocal axes of the conventional cell.", "The remaining notes are on the crystal's structure and ground state.", "r²SCAN+U+rVV10 can choose the wrong magnetic order, or give one to a crystal that really has none."], "caution": "The crystal's structure or ground state is in some doubt; see the notes after the results.", "values": {"band_gap_eV": 1.56, "gap_type": "indirect", "valence_top_at": "zone-boundary point k = (1, 0, −0.5)", "conduction_bottom_at": "zone-boundary point k = (0, 0, 0.5)", "least_direct_gap_eV": 1.74, "least_direct_gap_at": "zone-boundary point k = (0, 0, 0.5)", "band_gap_with_spin_orbit_eV": null, "sizes_of_the_largest_moments_within_atomic_spheres_μB": {"Mn": 4.59, "Cr": 3.71}}, "structure": {"cell": {"a": 15.481, "b": 4.199, "c": 7.016, "beta": 118.48}, "sites": [["Mn", "2a", 0, 0, 0], ["Cr", "2d", 0, 0.5, 0.5], ["I", "4i", 0.123, 0, 0.4563], ["I", "4i", 0.3803, 0, 0.0557]], "relaxed_in": "r²SCAN+U+rVV10 (U = 1.7 eV on Mn and 1 eV on Cr)", "starting_structure": "a calculated one from the Alexandria database"}, "ground_state": {"method": "r²SCAN+U+rVV10", "program": "dft", "energy_above_hull_meV_per_atom": 16, "band_gap_eV": 0.35, "band_gap_with_spin_orbit_eV": 0.35, "magnetic_order": "ferrimagnetic", "kind_of_order_is_decided_in_this_method": false}, "notes_on_the_results": {"notes": ["Both edges belong to the minority spin.", "The remaining notes are on the crystal's structure and ground state.", "The magnetic order is undecided, since the lowest states are too close to rank with confidence.", "The gap depends on the order: in r²SCAN+U+rVV10 and on the same k-points, another state, with opposed spins and no net moment, has a gap that is 0.14 eV wider."]}, "run_times": {"this_property": ["HSE06 single point with band energies (6 atoms, 45 k-points, bands at 8 k-points, spin-polarised): 16 s on 16 vCPUs (AMD EPYC)."]}}